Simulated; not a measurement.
{"step": "OBO* → BO* + O*", "face": "Ru(10-15)", "about": "Part of a survey of atoms and small clusters of C, B, Si and P, some with N or O, which a precursor or co-reactant might leave in the thermal atomic layer deposition of Ru on itself. The slab was cut from the crystal at rev-vdW-DF2's lattice (a = 2.711, c = 4.276 Å), and is 7.2 Å thick, with its lowest 50% of atoms held. It has narrow (0001) terraces, between steps of both close-packed sorts. In rev-vdW-DF2's tests of this slab with Cl, CO and an adatom, a finer k-mesh than the energies' moved an energy of adsorption by up to 0.01 eV (0.6%), a wider cell (where the site was the same) by 0.01 eV (0.6%), and more held layers by 0.13 eV (7.0%), where the percentages are of those energies' mean size.", "method": "Plane-wave PAW DFT in our DFT code. rev-vdW-DF2 made the structures and vibrations, from starts that learned potentials proposed, and r²SCAN+rVV10, optB88-vdW and RPBE are single points on those structures. optB88-vdW is close kin to rev-vdW-DF2, so their agreement shows little, and RPBE has no dispersion, so it binds large fragments too weakly. A star marks what is adsorbed. Each fragment is alone in its cell on a clean face, where a film that grows is crowded and rough. Energies are electronic, with no zero-point energy unless they say so. The slab is Ru80, with its lowest 40 atoms held, in a cell of 1.35 nm² by 22.5 Å, with a dipole correction. Its k-mesh is 2×2 shifted for structures and 3×3 for energies, which are extrapolated from a Gaussian smearing of 0.2 eV. Each energy had a search for lower electronic states. rev-vdW-DF2's also tested for a magnet, and the other methods have spin only where it found one. Wavenumbers are with the slab held still, so by the reduced mass the stretch of a bond to one of its atoms is too low, by up to about half where that atom is much the lighter. Reactants and products are each at their lowest found, and apart, from runs that aren't among those timed here. Atoms count as bonded within 1.22 times the sum of their covalent radii plus 0.1 Å, and hollows of different stacking aren't told apart.", "search": "The learned potential PET-MAD began 18 scans and 40 guesses with the bonds half made, and refined the lowest, which it also tried at 24 other places. Another learned potential climbed from 32 copies of the lowest tops. DFT tried 3 of the lowest paths, and a lower one may exist. Moves between sites and conformers are taken to be faster than the step. One calculator jumped between all these structures, which is the likely cause of any warning on its trajectory's energy.", "known_errors": ["Against 15 barriers of small molecules on Ru, Rh, Ir and NiAl, derived from measurements (three are those of functionals that match molecular beams, one of them RPBE), the mean absolute error was 0.41 eV (46% of the mean size) in rev-vdW-DF2, 0.50 (55%) in r²SCAN+rVV10, 0.35 (39%) in optB88-vdW and 0.16 (18%) in RPBE. On average rev-vdW-DF2 put the 7 from the gas 0.56 eV (77%) too low, the 5 splittings on the surface 0.29 eV (31%) too low and the 3 recombinations 0.28 eV (22%) too high. In rev-vdW-DF2, 29 differences between them of over 0.2 eV (0.87 on average) were 58% off, and 86% had the right sign. So rev-vdW-DF2 missed our pass mark (0.2 eV and 25%, with differences under 50% off and 85% right in sign). RPBE met it. Trends between faces are barely tested. No measured case had a halogen, a precursor or a large ligand, or was on Mo or a silicide.", "No measured case had B, Si, P, a bare cluster or a C–C scission, and the error in an energy of formation grows with each atom.", "A random 162 steps were searched again on PET-MAD alone, about three times as hard and from another seed. In rev-vdW-DF2 its top was over 0.1 eV lower (about 14% of a typical barrier) in 24, and that much higher in 11. Only 10 of the lower ones were converged saddles that lead to the products, and those were at most 0.5 eV lower.", "As a test of the program alone, VASP made r²SCAN+rVV10 single points on the same structures for 1099 steps of smaller fragments without spin. Its barriers differed from our DFT code's by a mean 0.004 eV (0.6% of their mean size), and by at most 0.03."], "outcome": "The top is a saddle that was converged on DFT's forces, with a negative curvature along its mode. DFT relaxations from its two sides gave the structures before and after it. Those could stop at 0.05 eV/Å, so either may be a shelf and no true minimum.", "top_above_the_reactants_eV": {"rev-vdW-DF2": 1.1, "r²SCAN+rVV10": 1.18, "optB88-vdW": 1.13, "RPBE": 1.05, "range": "0.13 eV, 12% of their mean size (0.08 eV without RPBE)"}, "reaction_energy_eV": {"rev-vdW-DF2": -0.23, "r²SCAN+rVV10": -0.25, "optB88-vdW": -0.19, "RPBE": -0.29, "range": "0.10 eV, 42% of their mean size (0.06 eV without RPBE)", "signs": "agree"}, "rates": {"about": "By transition-state theory, at kT/h over the highest in free energy of the top and the two sides, with no tunnelling, diffusion or count of equivalent paths. Where two fragments meet, a constant is per site, and is to be multiplied by both coverages. The adsorbate's atoms vibrate harmonically on a rigid slab, with imaginary modes and those under 50 cm⁻¹ raised to that, which understates the entropy of what is loosely bound.", "°C": [200, 300, 400], "forward": {"rev-vdW-DF2_zero_point_change_to_the_top_eV": -0.04, "rev-vdW-DF2_prefactor_over_the_top_at_300_°C_per_s": "7.7e+12", "log10_rate_constant_per_s": {"rev-vdW-DF2": [1.5, 3.5, 4.9], "r²SCAN+rVV10": [0.7, 2.9, 4.4], "optB88-vdW": [1.2, 3.3, 4.7], "RPBE": [2.0, 4.0, 5.3], "range": [1.3, 1.1, 0.9], "range_without_RPBE": [0.8, 0.6, 0.5]}}, "backward": {"rev-vdW-DF2_zero_point_change_to_the_top_eV": -0.01, "rev-vdW-DF2_prefactor_over_the_top_at_300_°C_per_s": "1.3e+13", "log10_rate_constant_per_s": {"rev-vdW-DF2": [-1.0, 1.5, 3.2], "r²SCAN+rVV10": [-2.1, 0.6, 2.5], "optB88-vdW": [-0.9, 1.6, 3.3], "RPBE": [-1.2, 1.4, 3.1], "range": [1.2, 1.0, 0.8], "range_without_RPBE": [1.2, 1.0, 0.8]}}}, "in_rev-vdW-DF2": {"apart": {"OBO*": "O to 2 Ru; B to 3 Ru; O to 1 Ru", "BO*": "B to 3 Ru; O to 2 Ru", "O*": "O to 2 Ru"}, "along_the_path": {"before": {"eV_against_the_top_on_the_structures_mesh": -0.86, "parting_B2–O3_Å": 1.39, "bonded": "O to 2 Ru (×2); B to 5 Ru"}, "top": {"eV_against_the_top_on_the_structures_mesh": 0.0, "parting_B2–O3_Å": 2.06, "bonded": "O to 1 Ru; B to 3 Ru; O to 2 Ru"}, "after": {"eV_against_the_top_on_the_structures_mesh": -0.71, "parting_B2–O3_Å": 4.89, "bonded": "O to 1 Ru; B to 3 Ru; O to 2 Ru"}}, "at_the_top": {"bonds_to_the_slab_Å": {"O1–Ru(s)": [2.21], "B2–Ru(s)": [2.11, 2.26, 2.33], "O3–Ru(s)": [1.91, 1.98]}, "own_bonds_Å": {"O1–B2": 1.29}, "bader_charge_e": -1.06, "bader_charges_e": {"O1": -1.35, "B2": 1.14, "O3": -0.85}, "work_function_eV": {"clean": 4.87, "with_it": 5.21}, "d_band_centre_of_the_bonded_atoms_when_clean_eV": -1.48, "largest_move_of_a_slab_atom_Å": 0.13, "wavenumbers_cm-1": "272i 81 171 261 308 370 392 553 1420", "structure_Å": "O1 0.00 0.00 1.13; B2 1.03 -0.23 0.38; O3 2.80 -0.67 1.34; Ru(s) -0.83 0.37 -0.88; Ru(s) 1.59 -0.74 -1.59; Ru(s) 2.99 0.86 0.10; Ru(s) 3.27 -2.01 0.07"}}, "run_times": ["a search for a fragment's poses with the learned potential PET-MAD (83 atoms): 357 s on 16 vCPUs (Intel Xeon).", "a search for a step's saddles with the learned potential PET-MAD (83 atoms): 1,029 s on 16 vCPUs (AMD EPYC).", "rev-vdW-DF2 search for a saddle and its ends in our DFT code, with the learned potential PET-MAD choosing the steps, 2 runs (83 atoms): 534 to 1,517 s each on 16 vCPUs (AMD EPYC, Intel Xeon).", "rev-vdW-DF2 relaxation of a slab in our DFT code (80 atoms): 45 s on 16 vCPUs (AMD EPYC).", "rev-vdW-DF2 single point on a slab in our DFT code, with a search for lower electronic states, 3 runs (80 to 83 atoms): 29 to 1,313 s each on 16 vCPUs (AMD EPYC, Intel Xeon).", "r²SCAN+rVV10 single point on a slab in our DFT code, with a search for lower electronic states, 2 runs (80 to 83 atoms): 156 to 213 s each on 16 vCPUs (AMD EPYC).", "optB88-vdW single point on a slab in our DFT code, with a search for lower electronic states, 2 runs (80 to 83 atoms): 54 to 103 s each on 16 vCPUs (AMD EPYC, Intel Xeon).", "RPBE single point on a slab in our DFT code, with a search for lower electronic states, 2 runs (80 to 83 atoms): 37 to 71 s each on 16 vCPUs (AMD EPYC).", "searches for saddles and their ends with a learned potential, and not DFT (83 atoms): 24 s on one shared H100.", "rev-vdW-DF2 force constants of an adsorbate by finite differences in our DFT code (83 atoms): 415 s on 16 vCPUs (AMD EPYC)."]}